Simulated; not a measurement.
{"title": "Be dissolved in Os", "series": ["Be in elemental metals, on the host's site", "Guests in Os, on the host's site"], "method": "Plane-wave PAW DFT in our DFT code, in a neutral periodic cell of the ideal crystal, of fixed size, at 0 K, with no zero-point energy or spin–orbit coupling. The learned potential PET-OMat-S 1.0 proposed starting structures, and gives none of the values. r²SCAN relaxed them with quicker settings: a 3×3×2 k-mesh, a smearing of 0.2 eV, coarser grids, larger cores for a host's late metals, and plane waves that fade out around 390 eV. r²SCAN's energies are single points at those structures, on a 6×6×5 mesh (interpolated from a coarser one) with that cutoff at 570 eV and a search for lower electronic and magnetic states, and are extrapolated from a smearing of 0.1 eV to none. PBEsol, RPBE and optB86b-vdW gave single points on the coarse mesh, with spin only where r²SCAN has moments and with those structures stretched to each one's own lattice, and take r²SCAN's correction for the mesh.", "definitions": "A solution energy is that of putting one guest atom in the crystal, and is positive where that costs energy. The guest comes from hexagonal close-packed Be. A removed host atom joins the host. A relaxation volume is by how much the defect would swell the crystal at a fixed shape (which the bulk modulus also assumes), from the cell's pressure. The strain energy is roughly what that swelling would take off the solution energy, and hasn't been taken off. A route's highest saddle includes the making of any vacancy, and so is its activation energy in equilibrium, along its easiest direction. Routes and sites that aren't listed aren't compared, and may be lower.", "known_errors": "These solution energies haven't been checked against measurements. In metals, solutes' activation energies by vacancies were on average 6% off the measured ones, and their differences 74%. That misses our mark for the differences. In tests, a final mesh 1.6 times as dense moved 9 solution energies by 0.03 eV on average (0.9% of their size, and 0.06 eV at most). Cells of twice the size moved 15 solution energies by 0.05 eV on average (1.4% of their size, and 0.19 eV at most). VASP in our DFT code's place moved 9 solution energies by 0.01 eV on average (0.3% of their size, and 0.03 eV at most).", "host": {"name": "Os", "structure": "hexagonal close-packed", "space_group": "P6_3/mmc (194)", "r²SCAN lattice constants, Å": [2.738, 2.738, 4.318], "r²SCAN bulk modulus, GPa": 427, "supercell": "96 sites, at least 10.95 Å from their images"}, "sites": {"on the Os site": {"solution energy, eV": {"r²SCAN": 1.01, "PBEsol": 1.04, "RPBE": 0.9, "optB86b-vdW": 1.01}, "agreement": "r²SCAN, PBEsol, RPBE and optB86b-vdW put it from 0.90 to 1.04 eV, a spread of 14% of r²SCAN's value.", "in r²SCAN": {"guest's nearest atoms' distances, Å": {"Os": [2.67, 2.67, 2.67, 2.67, 2.67, 2.67, 2.74, 2.74, 2.74, 2.74, 2.74, 2.74]}, "guest's Bader charge, e": 1.57, "guest's Bader volume, Å³": 2.4, "guest's moment, μB": 0.0, "relaxation volume, Å³": -2.8, "those distances in the perfect crystal, Å": {"Os": [2.68, 2.68, 2.68, 2.68, 2.68, 2.68, 2.74, 2.74, 2.74, 2.74, 2.74, 2.74]}, "guest's distance from the site, Å": 0.0, "largest move of a host atom, Å": 0.02, "strain energy of the fixed cell, eV": 0.01, "atoms around the guest (x y z from it, Å)": "Os 1.35 -0.78 -2.16; Os 1.35 -0.78 2.16; Os -1.36 -0.78 -2.16; Os 0.00 1.56 -2.16; Os 0.00 1.56 2.16; Os -1.36 -0.78 2.16; Os 1.36 -2.37 0.00; Os 2.74 0.01 0.00; Os 1.37 2.37 0.00; Os -1.36 -2.37 0.00; Os -1.38 2.37 0.00; Os -2.74 0.01 0.00"}}}, "compared": {"each route's highest saddle over the guest on its lowest site, eV": {"by vacancies": {"r²SCAN": 5.43, "PBEsol": 5.68, "RPBE": 5.09, "optB86b-vdW": 5.35}}}, "run_times": ["r²SCAN relaxation of the perfect supercell, in our DFT code (96 atoms): 90 s on 16 vCPUs (AMD EPYC).", "r²SCAN single points at the full cutoff, on the fine mesh with a search for lower electronic states, and on the coarse mesh, in our DFT code (96 atoms): 1,762 s on 16 vCPUs (AMD EPYC).", "single points in PBEsol, RPBE, optB86b-vdW, in our DFT code (96 atoms): 238 s on 8 vCPUs (AMD EPYC).", "relaxations of a reference crystal or molecule in each functional, in our DFT code, 4 runs (2 atoms): 10 to 21 s each on 8 vCPUs (AMD EPYC).", "a search for single sites' forms with the learned potential PET-OMat-S 1.0, which only proposes structures (96 atoms): 40 s on 4 vCPUs (AMD EPYC).", "r²SCAN relaxations of one site, in our DFT code (96 atoms): 147 s on 8 vCPUs (AMD EPYC 9755).", "r²SCAN single points at the full cutoff, on the fine mesh with a search for lower electronic states, and on the coarse mesh, in our DFT code (96 atoms): 62 s on one H100.", "single points in PBEsol, RPBE, optB86b-vdW, in our DFT code (96 atoms): 16 s on one H100."]}